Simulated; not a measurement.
{"formula": "Cs3Np2OCl10", "space_group": "I4/mmm", "property": "band gap", "method": {"name": "HSE06, without phonons or spin–orbit coupling", "program": "dft", "known_error": "We have no test on such magnets, and in our tests on four magnetic dioxides of actinides HSE06 missed the measured gap by 0.3 eV on average."}, "notes": ["Whether the gap is direct is judged in the zone of the magnetic cell, which is twice as large as the crystal's primitive cell and folds its bands.", "Spin–orbit coupling, which is left out, splits a partly filled f shell, and may change this gap markedly.", "The remaining notes are on the crystal's structure and ground state.", "A partly filled 5f shell has several states in r²SCAN, and a calculation can end in one that is up to 0.1 eV per atom above the lowest, with another gap and another ranking of the magnetic orders.", "The ground state's moments on neptunium are the spins alone, without the orbital moments that spin–orbit coupling brings. The real moments on neptunium, and their order, may be quite different, or they may vanish.", "r²SCAN puts the filled 5f levels of neptunium too high and the empty ones too low, so the real gap may be much wider than r²SCAN's, as it was by 1.5 to 2 eV in our tests of three dioxides.", "r²SCAN+rVV10 can choose the wrong magnetic order, or give one to a crystal that really has none."], "caution": "The crystal's structure or ground state is in some doubt; see the notes after the results.", "values": {"band_gap_eV": 1.13, "gap_type": "direct", "least_direct_gap_eV": 1.13, "band_gap_with_spin_orbit_eV": null}, "structure": {"cell": {"a": 7.593, "c": 18.381}, "sites": [["Cs", "2a", 0, 0, 0], ["Cs", "4d", 0, 0.5, 0.25], ["Np", "4e", 0, 0, 0.3893], ["O", "2b", 0, 0, 0.5], ["Cl", "4e", 0, 0, 0.2489], ["Cl", "16m", 0.2413, 0.2413, 0.3835]], "relaxed_in": "r²SCAN+rVV10", "starting_structure": "a guess, made by putting other elements into another crystal's structure, and relaxing or resizing it with learned potentials"}, "ground_state": {"method": "r²SCAN+rVV10", "program": "dft", "energy_above_hull_meV_per_atom": 33, "band_gap_eV": 0.42, "band_gap_with_spin_orbit_eV": 0.38, "magnetic_order": "antiferromagnetic"}, "notes_on_the_results": {"notes": ["HSE06 with spin–orbit coupling isn't set up here for magnets. The change that the coupling makes in r²SCAN+rVV10 would leave a gap of 1.09 eV, but what it does to this partly filled shell there needn't hold in HSE06.", "The remaining notes are on the crystal's structure and ground state.", "A distortion to a lower symmetry strains the crystal by up to 0.5% and shifts atoms by up to 0.05 Å, which is averaged out in the structure that is given.", "The ground state's band edges weren't searched for again with spin–orbit coupling, so its gap with that may be too wide."]}, "run_times": {"this_property": ["HSE06 single point with band energies, 2 runs (32 atoms, 6 k-points, bands at 9 k-points, spin-polarised): 25 to 49 min each on 32 vCPUs (Intel Xeon).", "PBEsol+U single point, 2 runs (32 atoms, 4 k-points, spin-polarised): 39 s to 13 min each on 4 vCPUs (Intel Xeon).", "PBEsol+U search for the lowest filling of the orbitals (32 atoms, 4 k-points, spin-polarised, light settings): 15 min on 4 vCPUs (Intel Xeon).", "Together these used 41 vCPU-hours."]}}